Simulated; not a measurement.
{"formula": "K2LiAlH6", "space_group": "R-3m", "property": "dielectric response", "method": {"name": "r²SCAN perturbation theory, at 0 K", "program": "dft", "known_error": "In our tests against measurements, in r²SCAN, electronic permittivities of main-group and closed-shell compounds were typically 4% too high (65 crystals), and static ones under 20 were 4% off (85, mostly measured at room temperature)."}, "notes": ["The indices and the reflectance, at normal incidence, hold well below the gap and above the vibrations, and the polarisability is by Clausius and Mossotti's relation. A single permittivity is a mean over directions, and the single index and the reflectance follow from the mean electronic permittivity. The principal indices are listed lowest first, and the birefringence is their spread.", "Tensors have x along a and y in the plane of a and b, and a Born tensor is that of the atom at its site's listed position, with a row for each direction of the field. An element's sites are numbered in the structure's order.", "The listed frequencies are harmonic, at Γ and transverse, with each degenerate set given once. Stability away from Γ wasn't calculated.", "The remaining notes are on the crystal's structure and ground state.", "The gap in r²SCAN is typically 20 to 30% too narrow, by our tests."], "values": {"static_permittivity": 7.73, "electronic_permittivity": 3.14, "ionic_permittivity": 4.58, "refractive_index": 1.77, "principal_refractive_indices": [1.769, 1.769, 1.783], "birefringence": 0.014, "reflectance_below_the_gap": 0.078, "electronic_polarisability_Å3_per_formula_unit": 12.1, "static_permittivity_tensor": [[7.46, 0, 0], [0, 7.46, 0], [0, 0, 8.27]], "electronic_permittivity_tensor": [[3.13, 0, 0], [0, 3.13, 0], [0, 0, 3.18]], "born_charges_e": [{"site": "K1", "mean": 1.04, "tensor": [[1.05, 0, 0], [0, 1.05, 0], [0, 0, 1.03]]}, {"site": "K2", "mean": 1.07, "tensor": [[1.1, 0, 0], [0, 1.1, 0], [0, 0, 1.01]]}, {"site": "Li", "mean": 1.0, "tensor": [[0.91, 0, 0], [0, 0.91, 0], [0, 0, 1.19]]}, {"site": "Al1", "mean": 2.22, "tensor": [[2.28, 0, 0], [0, 2.28, 0], [0, 0, 2.12]]}, {"site": "Al2", "mean": 1.94, "tensor": [[1.83, 0, 0], [0, 1.83, 0], [0, 0, 2.15]]}, {"site": "H1", "mean": -0.84, "tensor": [[-0.87, 0.11, 0.15], [0.11, -0.74, -0.08], [0.1, -0.06, -0.92]]}, {"site": "H2", "mean": -0.89, "tensor": [[-1.0, 0.17, -0.22], [0.17, -0.8, 0.12], [-0.21, 0.12, -0.86]]}], "infrared_active_frequencies_cm-1": [104, 121, 169, 207, 217, 245, 297, 441, 742, 773, 787, 850, 876, 998, 1288, 1318, 1355, 1433], "permittivity_that_each_adds": [0.01, 0.03, 0.3, 0.37, 0.51, 0.08, 0.29, 0.41, 0.56, 0.76, 0.56, 0.37, 0.0, 0.03, 0.21, 0.01, 0.08, 0.0], "other_optical_frequencies_cm-1": [114, 115, 133, 143, 271, 413, 443, 447, 508, 528, 735, 793, 947, 949, 965, 1052, 1148, 1233, 1541, 1545], "highest_polar_longitudinal_frequency_cm-1": 1449}, "structure": {"cell": {"a": 5.564, "c": 27.142}, "sites": [["K", "6c", 0, 0, 0.127], ["K", "6c", 0, 0, 0.2863], ["Li", "6c", 0, 0, 0.4075], ["Al", "3a", 0, 0, 0], ["Al", "3b", 0, 0, 0.5], ["H", "18h", 0.1445, 0.8555, 0.4608], ["H", "18h", 0.1512, 0.8488, 0.0372]], "relaxed_in": "r²SCAN", "starting_structure": "a calculated one from the Materials Project"}, "ground_state": {"method": "r²SCAN", "program": "dft", "energy_above_hull_meV_per_atom": 0, "magnetic_order": "none"}, "notes_on_the_results": {"notes": ["Of the 4.58 that the ions add to the mean permittivity, 0.76 comes from the vibration at 773 cm⁻¹ (kinetic energy 83% H and 16% Al), 0.56 from that at 787 cm⁻¹ (95% H) and 0.56 from that at 742 cm⁻¹ (92% H). The lowest vibration that adds 0.1 or more is at 169 cm⁻¹ (44% Al, 34% K and 15% Li), and adds 0.30. The polar vibrations' mean frequency, weighted by what each adds and taken over inverse squares, is 334 cm⁻¹. That leaves out those under 169 cm⁻¹, which together add only 0.04.", "The lowest optical vibration's kinetic energy is 79% K and 18% Al, and the highest one's 100% H.", "The structure's symmetry forbids piezoelectricity."]}, "run_times": {"this_property": ["r²SCAN DFPT Γ-point phonons, permittivity and Born charges with their ground state (20 atoms, 32 k-points, further k-points of its own for the field's response): 18 s on 16 vCPUs (AMD EPYC)."]}}